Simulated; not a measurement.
{"formula": "Cs2Th2Se5", "space_group": "Cmce", "property": "Bader charges", "method": {"name": "r²SCAN+rVV10, with Bader's analysis of the density", "program": "our DFT code", "known_error": "In our tests on over 100 crystals, our DFT code's and VASP's mean charges of an element differed by 0.01 e in the median, and by about 0.3 e at most, in perchlorates, where our DFT code's match a calculation with all the electrons."}, "notes": ["A Bader charge is not an oxidation state: in a salt it's usually smaller, and in an alloy it also counts how the atoms share the space.", "Our own script averages the atoms' charges, and gives any maximum of the density on a bond between two like atoms of a non-metal or metalloid to those atoms.", "The values leave out spin–orbit coupling.", "The remaining notes are on the crystal's structure and ground state.", "The gap in r²SCAN+rVV10 is typically 20 to 30% too narrow, by our tests.", "With spin–orbit coupling a gap in r²SCAN+rVV10 is usually too narrow, so it needn't be nearer the real one than the gap without."], "values": {"mean_charges_e": {"Cs": 0.78, "Th": 2.22, "Se": -1.2}, "mean_basin_volumes_Å3": {"Cs": 38.3, "Th": 21.5, "Se": 34.2}}, "structure": {"cell": {"a": 17.306, "b": 8.2, "c": 8.206}, "sites": [["Cs", "8d", 0.2078, 0, 0], ["Th", "8f", 0, 0.1636, 0.3363], ["Se", "4a", 0, 0, 0], ["Se", "16g", 0.1065, 0.1437, 0.6436]], "relaxed_in": "r²SCAN+rVV10", "starting_structure": "a calculated one from the Alexandria database"}, "ground_state": {"method": "r²SCAN+rVV10", "program": "our DFT code", "energy_above_hull_meV_per_atom": 0, "magnetic_order": "none"}, "run_times": {"this_property": ["Our DFT code, r²SCAN+rVV10 single point with Bader charges (18 atoms, 90 k-points): 32 s on 16 vCPUs (Intel Xeon)."]}}